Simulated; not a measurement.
{"formula": "YAuAl", "space_group": "P-62m", "property": "electric field gradients and quadrupole couplings", "method": {"name": "r²SCAN", "program": "dft", "known_error": "These runs use's own PAW data, which differ from the ground state's."}, "notes": ["The gradients are for atoms at rest. Vzz is the tensor's principal value of largest size. A coupling is the size of eQVzz/h, for the isotope's tabulated quadrupole moment Q (Stone, IAEA, INDC(NDS)-0833, 2021). A site's number counts its element's sites in the structure's order.", "Spin–orbit coupling is left out, which can move the gradients at and beside Au. In our tests it moved some heavy elements' by next to nothing, and Bi's in Bi₂Se₃ by over half."], "caution": "Some of these results are doubtful; see the notes after them.", "values": {"sites": {"Y": {"Vzz_1e21_V_per_m2": 3.27, "asymmetry": 0.84}, "Au1": {"Vzz_1e21_V_per_m2": -10.9, "asymmetry": 0.0, "Vzz_axis": "along c", "isotope": "197Au", "quadrupole_coupling_size_MHz": 144, "highest_NQR_line_MHz": 71.9}, "Au2": {"Vzz_1e21_V_per_m2": 23.6, "asymmetry": 0.0, "Vzz_axis": "along c", "isotope": "197Au", "quadrupole_coupling_size_MHz": 312, "highest_NQR_line_MHz": 156}, "Al": {"Vzz_1e21_V_per_m2": 0.86, "asymmetry": 0.17, "isotope": "27Al", "quadrupole_coupling_size_MHz": 3.04, "highest_NQR_line_MHz": 0.908}}}, "structure": {"cell": {"a": 7.262, "c": 4.099}, "sites": [["Y", "3f", 0.4147, 0, 0], ["Au", "1a", 0, 0, 0], ["Au", "2d", "1/3", "2/3", 0.5], ["Al", "3g", 0.7613, 0, 0.5]], "relaxed_in": "r²SCAN", "starting_structure": "a calculated one from the Alexandria database"}, "ground_state": {"method": "r²SCAN", "program": "dft", "energy_above_hull_meV_per_atom": 12, "magnetic_order": "none"}, "notes_on_the_results": {"notes": ["By Löwdin's projections in the DFT code, Au1's d orbitals hold 9.49 electrons, and dxy + dx²−y² − (dxz + dyz)/2 − dz² is +0.04, with z along the axis of Vzz; Au2's d orbitals hold 9.53 electrons, and dxy + dx²−y² − (dxz + dyz)/2 − dz² is +0.01, with z along the axis of Vzz. These counts move charge from anions to cations, so they compare only between sites with like neighbours, and to about 0.03 electron. A positive imbalance makes Vzz more positive, but uneven p orbitals, which aren't counted, often outweigh it.", "The gradient at Au1 and Au2 is less sure than the known error says. Those of linear gold(I) were 11 to 38% too small, and those of square-planar gold(III) up to 1.9 mm/s off, most of all where the measured one is near zero.", "At Y and Al, a coarser mesh of k-points may change the gradient by up to a quarter, or by 0.04 × 10²¹ V/m² where it is small.", "Where the asymmetry is near 1, Vzz's sign and axis say little.", "The remaining notes are on the crystal's structure and ground state.", "The crystal lies 12 meV per atom above another structure of this formula, one from the Materials Project in space group Pnma."]}, "run_times": {"this_property": ["r²SCAN single point with electric field gradients (9 atoms, 2,880 k-points): 77 s on 4 vCPUs (Intel Xeon).", "r²SCAN single point with electric field gradients on a coarser k-mesh as a check (9 atoms, 1,296 k-points): 69 s on 4 vCPUs (Intel Xeon).", "r²SCAN single point (9 atoms, 588 k-points): 24 s on 4 vCPUs (AMD EPYC).", "Together these used 11 vCPU-minutes."]}}